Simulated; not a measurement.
{"formula": "Cd3SiO5", "space_group": "P4/nmm", "property": "surface energy and band edges", "of": {"face": "(1 0 1)", "termination": "half a plane of Cd, with 2 O at 0.20 Å beneath it as cut"}, "method": {"name": "r²SCAN on a slab, with HSE06 for the band edges that are marked so", "program": "dft", "known_error": "In our tests on ten faces, ionisation energies were on average 0.4 eV off in HSE06 and 0.8 in r²SCAN, and up to 1.1 and 1.7 too low (MgO), and seven faces' affinities 0.3 and 0.4 eV off on average, and up to 0.9 and 1.2; the surface energy is untested."}, "notes": ["The band edges are the crystal's own, and leave out the face's states in the gap.", "The cut leaves half of one plane on each side, and a face that ends in a whole plane can have very different values.", "The cut breaks 20.8 Cd–O (2.27 to 2.47 Å) bonds per nm², for the two new faces together.", "The slab is bare and stoichiometric. A learned potential (PET-OMat) chose its cut and starting positions, from which r²SCAN relaxed it, with its middle held. A reconstruction may have been missed.", "The remaining notes are on the crystal's structure and ground state.", "The gap of an oxide of Zn, Cd, In or tetravalent Sn in r²SCAN is often half the real one."], "structure": {"origin_choice": 2, "cell": {"a": 6.827, "c": 4.997}, "sites": [["Cd", "2c", 0.25, 0.25, 0.4647], ["Cd", "4d", 0, 0, 0], ["Si", "2b", 0.75, 0.25, 0.5], ["O", "2c", 0.25, 0.25, 0.8938], ["O", "8i", 0.25, 0.5607, 0.3008]], "relaxed_in": "r²SCAN", "starting_structure": "a calculated one from the Materials Project", "slab": {"atoms": 90, "thickness_A": 20.2, "surface_cell": {"a": 6.83, "b": 8.46, "gamma": 90.0}}}, "values": {"surface_energy_J_per_m2": 0.93, "ionisation_energy_eV": 6.3, "electron_affinity_eV": 4.74, "ionisation_energy_hse06_eV": 6.93, "electron_affinity_hse06_eV": 4.41, "gap_at_face_eV": 1.29, "filled_surface_states_above_valence_top_eV": 0.27, "tensile_surface_stress_averaged_over_directions_N_per_m": 0.5, "outer_atoms_move_out_from_slab_middle_A": {"Cd": -0.59}}, "ground_state": {"method": "r²SCAN", "program": "dft", "energy_above_hull_meV_per_atom": 1, "magnetic_order": "none"}, "run_times": {"this_property": ["The learned potential PET-OMat, first guess at the structure, which DFT may not use (18 atoms): 14 s on 4 vCPUs (Intel Xeon).", "The learned potential PET-OMat, screening and relaxations of candidate slabs, 3 runs (at most 128 atoms): from 3.1 min (1 face) to 11 min (12 faces) on 16 vCPUs (AMD EPYC), summing to 20 min.", "r²SCAN relaxation in a fixed cell, 3 runs (cell with vacuum): from 37 s (54 atoms, 9 k-points, 5 steps) to 3.0 min (54 atoms, 6 k-points, 6 steps) on 4 vCPUs (Intel Xeon), summing to 5.4 min.", "r²SCAN relaxation in a fixed cell, 3 runs (cell with vacuum): from 23 s (90 atoms, 9 k-points, 4 steps) to 1.7 min (108 atoms, 6 k-points, 7 steps) on 16 vCPUs, summing to 3.6 min.", "r²SCAN single point, 8 runs: from 10 s (18 atoms, 45 k-points) to 2.2 min (72 atoms, 9 k-points, cell with vacuum) on 4 vCPUs (Intel Xeon), summing to 5.4 min.", "r²SCAN single point, 4 runs (cell with vacuum): from 25 s (72 atoms, 4 k-points) to 40 s (108 atoms, 9 k-points) on 16 vCPUs, summing to 2.1 min.", "r²SCAN single point with band energies, 3 runs (9 k-points, cell with vacuum): from 57 s (90 atoms, bands at 10 k-points) to 2.5 min (90 atoms, bands at 16 k-points) on 16 vCPUs, summing to 4.5 min.", "r²SCAN single point with band energies, 2 runs (18 atoms, bands at 1 k-point): 15 s (45 k-points) and 18 s (54 k-points) on 4 vCPUs (Intel Xeon).", "HSE06 single point with band energies (18 atoms, 54 k-points, bands at 1 k-point): 29 s on 16 vCPUs (Intel Xeon).", "HSE06 single point, 3 runs (4 k-points, cell with vacuum): from 72 s (72 atoms) to 87 s (54 atoms) on 16 vCPUs, summing to 4.0 min.", "Together these used 9.9 vCPU-hours.", "These runs were for 3 cuts of its faces together."]}}